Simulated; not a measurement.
{"formula": "CrRh5Pd2", "space_group": "I4/mmm", "property": "optical response and colour of a metal", "method": {"name": "r²SCAN", "program": "dft", "known_error": "In our tests on 21 metals, its reflectance near 633 nm missed the measured one by 4 percentage points in the median, but by 19 to 28 in copper, TiN and AuAl₂, and in an earlier test by 38 in VN."}, "notes": ["The spectrum is that of independent particles, without local fields or spin–orbit coupling. The free electrons' damping isn't calculated, but taken as 0.1 eV. The transitions between bands are smeared by 0.1 eV, and their lifetimes, which would smooth peaks and dips, are left out.", "A reflectance is a flat surface's at normal incidence, and the colour is that of its mirror reflection in daylight. They and ε are means over polarisations. The film is free-standing and has that mean ε, and the sunlight is AM1.5G. The sphere is far smaller than the wavelength, and a value for a range is a mean over photon energy. The dip is the lowest clear local minimum from 390 to 750 nm, and its place is only rough.", "These are the figures of the magnetic order that is given, and can change much with that order. The plasma energy and colour can be far off if the moments are false.", "The lowest plasmon is taken as the first energy at which ε₁ rises through zero with an ε₂ under 2, or under 5 if that zero is sharp. The strongest peak of energy loss can lie far higher. Over 8 eV ε₁ often grazes zero, so the plasmon can be many eV wide, and another zero could have counted. Its energy hasn't been tested against measurement.", "The remaining notes are on the crystal's structure and ground state.", "r²SCAN puts the magnetic metals Cr, Fe and Co too low in energy beside many of their compounds, so one that has been made can seem unstable, most of all where that element is among its competing phases.", "r²SCAN can give a metal moments that are too large, or that the real one lacks, and can choose the wrong order."], "structure": {"cell": {"a": 3.804, "c": 15.379}, "sites": [["Cr", "2a", 0, 0, 0], ["Rh", "2b", 0, 0, 0.5], ["Rh", "8g", 0, 0.5, 0.1194], ["Pd", "4e", 0, 0, 0.251]], "relaxed_in": "r²SCAN", "starting_structure": "a calculated one from the Alexandria database"}, "values": {"unscreened_plasma_energy_of_free_electrons_eV": 6.29, "least_unscreened_plasma_energy_over_polarisations_eV": 5.52, "polarisation_of_plasmon_and_onset": "across c", "lowest_plasmon_eV": 8.93, "interband_onset_eV": null, "reflectance_percent": {"450 nm": 73, "550 nm": 74, "633 nm": 76, "650 nm": 76}, "permittivity_at_633_nm": {"ε1": -26, "ε2": 35}, "dip_in_reflectance": {"wavelength_nm": 470, "reflectance_percent": 72}, "interband_ε2": {"0.5 eV": 174, "0.75 eV": 102, "1 eV": 69, "1.25 eV": 54, "1.5 eV": 43, "2 eV": 33, "3 eV": 17, "5 eV": 4.4}, "plasmonic_quality_−ε1/ε2_at_633_nm": 0.73, "colour_CIELAB": {"L*": 89, "a*": 1, "b*": 2, "C*": 2}, "sunlight_absorbed_by_an_opaque_piece_percent": 22, "daylight_through_a_10_nm_film_percent": 12, "width_of_hyperbolic_range_eV": 0.0, "absorption_of_a_small_sphere_in_water_um2_per_um3": {"400 to 700 nm": 7.9, "700 to 1350 nm": 2.1}, "mean_interband_ε2_from_800_to_2500_nm": 80}, "ground_state": {"method": "r²SCAN", "program": "dft", "energy_above_hull_meV_per_atom": 28, "magnetic_order": "ferrimagnetic"}, "notes_on_the_results": {"notes": ["The free electrons' plasma energy is 6.29 eV (6.6 across c and 5.5 along c). The plasmon is given for light polarised across c, where the crystal conducts best. With the transitions between bands, the lowest plasmon lies at 8.93 eV, where that polarisation's ε₁ rises through zero and ε₂, with the free electrons' part, is 1.4.", "For light polarised across c, the ε₂ of the transitions between bands is already over 1 at 0.3 eV, the lowest energy that is looked at, so no onset is given. A clear window, in which it stays under 1 just above the plasmon, is looked for only where the plasmon lies under 5 eV.", "The absorption of a small sphere of it in water has no strong, clear peak between 0.5 and 5 eV, but rises to 99 μm² per μm³ by 5 eV. The sphere's plasmon needs ε₁ near −3.5 and a small ε₂."]}, "run_times": {"this_property": ["r²SCAN single point with independent-particle optics (8 atoms, 800 k-points, 400-point k-mesh for the optics, 146 bands, k·p interpolation between the k-points, spin-polarised): 2.8 min on 4 vCPUs (AMD EPYC)."]}}